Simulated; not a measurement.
{"formula": "PtCuIn", "space_group": "P4/nmm", "property": "relaxed structure and formation energy", "method": {"name": "r²SCAN", "program": "our DFT code", "known_error": "On alloys and other crystals with few anions or none in our tests, it missed measured formation enthalpies by 0.05 eV per atom and volumes by 1.5% on average. Its competing phases and elements may have used any of our builds. Put on one zero, their energies agreed within 0.13 meV per atom in nine of ten, but about one magnetic run in fifty ended in another state."}, "notes": ["A learned potential took the relaxation's first steps, and DFT finished it. No distortion of lower symmetry was looked for, except any that an order of spins or orbitals brings, so the crystal may be unstable against one.", "The values with spin–orbit coupling rest on a further run, with no atom moved. All the others leave it out. In our tests on six compounds, our DFT code and VASP differed by 0.01 eV per atom on average in the coupling's effect on the formation energy.", "The hull is built from a list of measured and predicted phases of these elements, in the same method. Most of those were relaxed by a learned potential and then loosely by DFT, which in a few left the potential's cell as it was.", "In our tests the cohesive energies of 22 transition metals missed by 0.4 eV per atom on average, and a compound carries its elements' errors in proportion.", "The states at the Fermi level are averaged over about 0.1 eV.", "The formation energy is relative to fcc Pt, fcc Cu and tetragonal In.", "Our list of phases has no other structure of this formula, so none was compared."], "values": {"formation_energy_eV_per_atom": -0.329, "energy_above_hull_meV_per_atom": 89, "cohesive_energy_eV_per_atom": 4.32, "band_gap_eV": 0.0, "states_at_fermi_level_per_eV_per_atom": 0.38, "unenhanced_sommerfeld_coefficient_mJ_per_K2_per_mol_of_atoms": 0.9, "density_g_per_cm3": 12.35, "volume_Å3_per_atom": 16.74, "magnetic_order": "none", "formation_energy_with_spin_orbit_eV_per_atom": -0.304, "band_gap_with_spin_orbit_eV": 0.0, "states_at_fermi_level_with_spin_orbit_per_eV_per_atom": 0.39, "dimensions_of_bonding": 3, "is_polar": false, "nearest_neighbours_Å": {"Pt–Cu": 2.6, "Pt–In": 2.75}, "neighbours": {"Pt": "4 Cu at 2.60 Å and 5 In (1 at 2.75 and 4 at 2.78 Å)", "Cu": "4 Pt at 2.60 Å, 4 Cu at 2.73 Å and 4 In at 2.96 Å [cuboctahedron]", "In": "5 Pt (1 at 2.75 and 4 at 2.78 Å) and 4 Cu at 2.96 Å"}, "shortest_distances_of_other_pairs_Å": {"In–In": 3.54, "Pt–Pt": 3.86}, "lowest_mixture_of_other_formulas": [{"formula": "PtIn", "space_group": "P6_3/mmc", "share_of_atoms": 0.476, "formation_energy_eV_per_atom": -0.626, "structure_is_from": "OQMD"}, {"formula": "PtCu7", "space_group": "Fm-3m", "share_of_atoms": 0.381, "formation_energy_eV_per_atom": -0.088, "structure_is_from": "Alexandria"}, {"formula": "PtIn2", "space_group": "Fm-3m", "share_of_atoms": 0.143, "formation_energy_eV_per_atom": -0.608, "structure_is_from": "the Materials Project"}], "energy_above_that_mixture_meV_per_atom": 89}, "structure": {"origin_choice": 2, "cell": {"a": 3.861, "c": 6.735}, "sites": [["Pt", "2c", 0.25, 0.25, 0.2586], ["Cu", "2a", 0.75, 0.25, 0], ["In", "2c", 0.25, 0.25, 0.6673]], "relaxed_in": "r²SCAN", "before_relaxation": {"source": "a calculated one from the Alexandria database", "space_group": "P4/nmm", "origin_choice": 2, "cell": {"a": 3.904, "c": 6.814}, "sites": [["Pt", "2c", 0.25, 0.25, 0.2586], ["Cu", "2a", 0.75, 0.25, 0], ["In", "2c", 0.25, 0.25, 0.6668]]}}, "notes_on_the_results": {"notes": ["No lower state came from starting with parallel spins."]}, "run_times": {"relaxation_and_ground_state": ["The learned potential PET-MAD, first guess at the structure, which DFT may not use (6 atoms): 16 s on 4 vCPUs (AMD EPYC).", "Our DFT code, r²SCAN single point, 5 runs (6 atoms): from 7 s (100 k-points, spin-polarised) to 13 s (810 k-points) on 4 vCPUs (AMD EPYC), summing to 47 s.", "Our DFT code, r²SCAN relaxation (6 atoms, 384 k-points, 6 steps): 17 s on 4 vCPUs (AMD EPYC).", "Our DFT code, r²SCAN relaxation (6 atoms, 810 k-points, 4 steps): 7 s on 16 vCPUs (AMD EPYC).", "Our DFT code, r²SCAN single point with band energies (6 atoms, 392 k-points, bands at 209 k-points): 10 s on 4 vCPUs (AMD EPYC).", "Our DFT code, r²SCAN single point with density of states (6 atoms, 216 k-points, 1,728-point k-mesh for the density of states): 16 s on 4 vCPUs (AMD EPYC).", "Our DFT code, r²SCAN+SOC single point with density of states (6 atoms, 216 k-points, 1,728-point k-mesh for the density of states): 18 s on 16 vCPUs (AMD EPYC).", "Together these used 14 vCPU-minutes."]}}